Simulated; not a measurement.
{"formula": "KRaY(BO3)2", "space_group": "R3m", "property": "electric field gradients and quadrupole couplings", "method": {"name": "r²SCAN", "program": "dft", "known_error": "In our tests on 74 crystals, 83 quadrupole couplings of various elements lay typically 10% from the measured ones, and within 25% four times in five, though small ones can be far off."}, "notes": ["The gradients are for atoms at rest. Vzz is the tensor's principal value of largest size. A coupling is the size of eQVzz/h, for the isotope's tabulated quadrupole moment Q (Stone, IAEA, INDC(NDS)-0833, 2021). A site's number counts its element's sites in the structure's order.", "We haven't compared a gradient at Ra with measurement, so the known error doesn't cover it.", "The values leave out spin–orbit coupling.", "The remaining notes are on the crystal's structure and ground state.", "Nearly all the compounds of Ra from which the hull is built are copies of like elements' compounds, so a missing competing phase is likelier than usual.", "The gap in r²SCAN is typically 20 to 30% too narrow, by our tests."], "structure": {"cell": {"a": 5.481, "c": 18.014}, "sites": [["K", "3a", 0, 0, 0], ["Ra", "3a", 0, 0, 0.4347], ["Y", "3a", 0, 0, 0.2273], ["B", "3a", 0, 0, 0.6371], ["B", "3a", 0, 0, 0.8173], ["O", "9b", 0.1455, 0.8545, 0.8169], ["O", "9b", 0.1875, 0.8125, 0.3033]], "relaxed_in": "r²SCAN", "starting_structure": "a guess, made by putting other elements into another crystal's structure, with its cell estimated from like compounds, by learned potentials and a fit to DFT's volumes"}, "values": {"sites": {"K": {"Vzz_1e21_V_per_m2": 4.04, "asymmetry": 0.0, "isotope": "39K", "quadrupole_coupling_size_MHz": 5.88, "highest_NQR_line_MHz": 2.94}, "Ra": {"Vzz_1e21_V_per_m2": 25.5, "asymmetry": 0.0}, "Y": {"Vzz_1e21_V_per_m2": -1.14, "asymmetry": 0.0}, "B1": {"Vzz_1e21_V_per_m2": 2.7, "asymmetry": 0.0, "Vzz_axis": "along c", "isotope": "11B", "quadrupole_coupling_size_MHz": 2.65, "highest_NQR_line_MHz": 1.33}, "B2": {"Vzz_1e21_V_per_m2": 2.68, "asymmetry": 0.0, "Vzz_axis": "along c", "isotope": "11B", "quadrupole_coupling_size_MHz": 2.63, "highest_NQR_line_MHz": 1.32}, "O1": {"Vzz_1e21_V_per_m2": -5.5, "asymmetry": 0.78, "isotope": "17O", "quadrupole_coupling_size_MHz": 3.4, "highest_NQR_line_MHz": 0.933}, "O2": {"Vzz_1e21_V_per_m2": -6.37, "asymmetry": 0.69, "isotope": "17O", "quadrupole_coupling_size_MHz": 3.94, "highest_NQR_line_MHz": 1.1}}}, "ground_state": {"method": "r²SCAN", "program": "dft", "energy_above_hull_meV_per_atom": 0, "magnetic_order": "none"}, "notes_on_the_results": {"notes": ["By Löwdin's projections, B1's p orbital along the axis of Vzz holds 0.55 electrons, and the two across it 0.65 each on average; B2's p orbital along the axis of Vzz holds 0.55 electrons, and the two across it 0.65 each on average. These counts move charge from anions to cations, so they compare only between sites with like neighbours, and to about 0.03 electron. In our tests an imbalance of under 0.2 electron followed the gradient poorly."]}, "run_times": {"this_property": ["r²SCAN single point with electric field gradients (11 atoms, 245 k-points): 32 s on 4 vCPUs (Intel Xeon).", "r²SCAN single point (11 atoms, 245 k-points): 25 s on 4 vCPUs (Intel Xeon).", "Together these used 3.8 vCPU-minutes."]}}